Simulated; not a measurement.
{"formula": "Cu3TaS4", "space_group": "P-43m", "property": "Seebeck coefficient against doping and temperature", "of": {"carriers": "electrons"}, "method": {"name": "Boltzmann equation at a constant relaxation time, on HSE06's bands with spin–orbit coupling, as our own script fitted them to its levels and r²SCAN's", "program": "The DFT code and BoltzTraP2 26.3.1"}, "notes": ["BoltzTraP2 interpolated the bands from 95 k-points that symmetry leaves distinct, and misses further points near the edges by about 1 meV.", "Each mass is that of one parabolic band with as many electrons and the same conductivity or Seebeck coefficient.", "While one sign of carrier conducts, the coefficient depends on how the relaxation time changes with energy, and not on its length. The second set of values has scattering in proportion to the density of states, which in doped crystals missed measurements by more, nearly always falling short, and sometimes had the wrong sign.", "The highest power factor is sought among the dopings of 10¹⁷ to 10²¹ per cm³ that give the coefficient the carriers' own sign, and leave the Fermi level within 0.5 eV of the gap.", "Doping only moves the Fermi level in the static crystal's bands, which is crude at 10²¹ per cm³. Phonon drag and polarons are left out, and whether the crystal can be so doped or so heated isn't calculated.", "The remaining notes are on the crystal's structure and ground state.", "r²SCAN puts Cu's and Ag's filled d levels too high, so such a compound's gap is typically 0.6 to 1.1 eV too narrow, and can close."], "caution": "Some of these results are doubtful; see the notes after them.", "values": {"net_doping_per_cm3": [1e+18, 1e+19, 1e+20, 1e+21], "seebeck_coefficient_microvolt_per_K": {"300 K": [-637, -439, -245, -85], "600 K": [-717, -519, -322, -133], "900 K": [-755, -557, -359, -164]}, "seebeck_coefficient_with_scattering_by_density_of_states_microvolt_per_K": {"300 K": [-589, -391, -198, -52], "600 K": [-671, -473, -277, -99], "900 K": [-715, -517, -320, -129]}, "conductivity_over_relaxation_time_1e18_per_ohm_m_s": {"300 K": [0.021, 0.21, 2.1, 20], "600 K": [0.019, 0.19, 1.9, 18], "900 K": [0.017, 0.17, 1.6, 15]}, "fermi_level_above_the_conduction_band_bottom_eV": {"300 K": [-0.13, -0.07, 0.0, 0.11], "600 K": [-0.31, -0.19, -0.07, 0.08], "900 K": [-0.52, -0.34, -0.16, 0.05]}, "conductivity_mass_in_electron_masses": {"300 K": [1.3, 1.3, 1.3, 1.4], "600 K": [1.5, 1.5, 1.5, 1.6], "900 K": [1.7, 1.7, 1.7, 1.9]}, "seebeck_mass_in_electron_masses": {"300 K": [3.1, 3.0, 3.0, 3.0], "600 K": [2.8, 2.8, 2.8, 2.6], "900 K": [2.5, 2.5, 2.5, 2.3]}, "highest_power_factor_over_relaxation_time_1e10_W_per_m_K2_s": {"300 K": 17, "600 K": 33, "900 K": 40}, "doping_at_that_power_factor_per_cm3": {"300 K": 4e+20, "600 K": 6e+20, "900 K": 8e+20}, "seebeck_coefficient_at_that_power_factor_microvolt_per_K": {"300 K": -139, "600 K": -169, "900 K": -183}, "gap_of_these_bands_eV": 2.89}, "structure": {"cell": {"a": 5.493}, "sites": [["Cu", "3c", 0, 0.5, 0.5], ["Ta", "1b", 0.5, 0.5, 0.5], ["S", "4e", 0.2576, 0.2576, 0.2576]], "relaxed_in": "r²SCAN", "starting_structure": "a calculated one from the Materials Project"}, "ground_state": {"method": "r²SCAN", "program": "dft", "energy_above_hull_meV_per_atom": 0, "magnetic_order": "none"}, "notes_on_the_results": {"notes": ["The bands are r²SCAN's, corrected by a fit to HSE06's own levels at 40 k-points. Near the edges the fit misses a point that is left out of it by about 4 meV, on average.", "The bands have a gap of 2.89 eV, against a gap of 2.04 eV in r²SCAN with spin–orbit coupling.", "Within 0.3 eV of their bottom, the conduction bands have minima at X (3 valleys) and at Γ (one valley, shared by 2 bands, 0.29 eV higher). Valleys with a barrier of under 15 meV between them count as one."], "on_the_method": {"known_error": "In our only tests with gaps over 1 eV in r²SCAN, on three oxides and TiCoSb, whose gaps reach 2.2 eV, it fell short of all 14 measured coefficients, typically by a third."}}, "run_times": {"this_property": ["r²SCAN+SOC single point with band energies, 5 runs (8 atoms, 54 k-points): from 19 s (bands at 4 k-points) to 27 s (bands at 19 k-points) on 4 vCPUs (AMD EPYC), summing to 1.8 min.", "r²SCAN+SOC single point with band energies (8 atoms, 54 k-points, bands at 84 k-points): 23 s on 16 vCPUs (AMD EPYC).", "Gaussian-process model of a hybrid's correction to the bands, 3 runs: 1 to 2 s each on 4 vCPUs (AMD EPYC), summing to 5 s.", "HSE06+SOC single point with band energies, 2 runs (8 atoms, 3×3×3 k-mesh, light settings): 2.2 min (bands at 16 k-points) and 2.8 min (bands at 20 k-points) on 16 vCPUs (AMD EPYC).", "BoltzTraP2, band interpolation and Boltzmann transport (8 atoms, 18 bands, 95 irreducible k-points): 7 s on 4 vCPUs (AMD EPYC).", "BoltzTraP2, band interpolation and search for valleys (8 atoms, 18 bands, 95 irreducible k-points): 2 s on 4 vCPUs (AMD EPYC).", "Together these used 94 vCPU-minutes."]}}